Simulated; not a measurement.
{"formula": "Ta3RuRh2", "space_group": "Imma", "property": "optical response and colour of a metal", "method": {"name": "r²SCAN", "program": "dft", "known_error": "In our tests on 21 metals, its reflectance near 633 nm missed the measured one by 4 percentage points in the median, but by 19 to 28 in copper, TiN and AuAl₂, and in an earlier test by 38 in VN."}, "notes": ["The spectrum is that of independent particles, without local fields or spin–orbit coupling. The free electrons' damping isn't calculated, but taken as 0.1 eV. The transitions between bands are smeared by 0.1 eV, and their lifetimes, which would smooth peaks and dips, are left out.", "A reflectance is a flat surface's at normal incidence, and the colour is that of its mirror reflection in daylight. They and ε are means over polarisations. The film is free-standing and has that mean ε, and the sunlight is AM1.5G. The sphere is far smaller than the wavelength, and a value for a range is a mean over photon energy. The dip is the lowest clear local minimum from 390 to 750 nm, and its place is only rough.", "The lowest plasmon is taken as the first energy at which ε₁ rises through zero with an ε₂ under 2, or under 5 if that zero is sharp. The strongest peak of energy loss can lie far higher. Over 8 eV ε₁ often grazes zero, so the plasmon can be many eV wide, and another zero could have counted. Its energy hasn't been tested against measurement."], "values": {"unscreened_plasma_energy_of_free_electrons_eV": 5.42, "least_unscreened_plasma_energy_over_polarisations_eV": 4.78, "polarisation_of_plasmon_and_onset": "along a", "lowest_plasmon_eV": 10.05, "interband_onset_eV": null, "reflectance_percent": {"450 nm": 56, "550 nm": 56, "633 nm": 50, "650 nm": 50}, "permittivity_at_633_nm": {"ε1": 8.7, "ε2": 22}, "dip_in_reflectance": {"wavelength_nm": 690, "reflectance_percent": 49}, "interband_ε2": {"0.5 eV": 95, "0.75 eV": 39, "1 eV": 20, "1.25 eV": 17, "1.5 eV": 17, "2 eV": 22, "3 eV": 24, "5 eV": 13}, "colour_CIELAB": {"L*": 79, "a*": -3, "b*": -2, "C*": 4}, "sunlight_absorbed_by_an_opaque_piece_percent": 37, "daylight_through_a_10_nm_film_percent": 16, "width_of_hyperbolic_range_eV": 0.0, "absorption_of_a_small_sphere_in_water_um2_per_um3": {"400 to 700 nm": 9.7, "700 to 1350 nm": 6.1}, "mean_interband_ε2_from_800_to_2500_nm": 31}, "structure": {"cell": {"a": 4.128, "b": 7.391, "c": 12.34}, "sites": [["Ta", "4a", 0, 0, 0], ["Ta", "8h", 0, 0.0086, 0.3322], ["Ru", "4e", 0, 0.25, 0.1615], ["Rh", "4e", 0, 0.25, 0.5076], ["Rh", "4e", 0, 0.25, 0.8309]], "relaxed_in": "r²SCAN", "starting_structure": "a calculated one from the Alexandria database"}, "ground_state": {"method": "r²SCAN", "program": "dft", "energy_above_hull_meV_per_atom": 65, "magnetic_order": "none"}, "notes_on_the_results": {"notes": ["The free electrons' plasma energy is 5.42 eV (5.7 along a, 4.8 along b and 5.7 along c). The plasmon is given for light polarised along a, where the crystal conducts best. That polarisation's ε₁ first rises through zero at 1.60 eV, but with an ε₂ of 22 that is too damped to count as a plasmon. The lowest zero that is sharp, or has little loss, is the plasmon at 10.05 eV.", "Up to 8 eV, the mean ε₂ of the transitions between bands has a local peak of 28 at 2.4 eV. For light polarised along a, the ε₂ of the transitions between bands is already over 1 at 0.3 eV, the lowest energy that is looked at, so no onset is given. A clear window, in which it stays under 1 just above the plasmon, is looked for only where the plasmon lies under 5 eV.", "At 633 nm, depending on the polarisation, it reflects 52% along a, 46% along b and 53% along c, a contrast of 7 points.", "Between 0.5 and 5 eV, a small sphere of it in water absorbs with its most prominent peak at 1.54 eV, where its cross-section for each volume is 9.3 μm² per μm³ and ε is −2.5 + 13i for the polarisation that absorbs most. By 5 eV that cross-section has risen further, to 44. The sphere's plasmon needs ε₁ near −3.5 and a small ε₂.", "From 2.48 eV to 4.61 eV, ε₁ is negative for one polarisation and positive for another, and that is the widest of several such stretches. But to count as hyperbolic it has to be larger in size than ε₂ in both, and no such range is 0.05 eV wide. Within that stretch it comes nearest at 3.99 eV, where ε is −3.3 + 13i along a, 4.2 + 16i along b and −3.4 + 13i along c."]}, "run_times": {"this_property": ["r²SCAN single point with independent-particle optics (12 atoms, 324 k-points, 162-point k-mesh for the optics, 208 bands, k·p interpolation between the k-points): 5.8 min on 4 vCPUs (Intel Xeon)."]}}